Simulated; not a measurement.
{"formula": "Ca2Cu5Au5", "space_group": "Pmmm", "property": "Bader charges", "method": {"name": "r²SCAN, with Bader's analysis of the density", "program": "our DFT code", "known_error": "In our tests on over 100 crystals, our DFT code's and VASP's mean charges of an element differed by 0.01 e in the median, and by about 0.3 e at most, in perchlorates, where our DFT code's match a calculation with all the electrons."}, "notes": ["Sites are numbered by element in the order of the structure's list, and are given only where an element's atoms differ by 0.05 e or more.", "A Bader charge is not an oxidation state: in a salt it's usually smaller, and in an alloy it also counts how the atoms share the space.", "Our own script averages the atoms' charges, and gives any maximum of the density on a bond between two like atoms of a non-metal or metalloid to those atoms.", "Electrons between the atoms, as in an electride, count as an atom's unless the density has a maximum there.", "The values leave out spin–orbit coupling."], "values": {"mean_charges_e": {"Ca": 1.47, "Cu": 0.07, "Au": -0.66}, "charges_of_unlike_sites_e": {"Cu1": 0.01, "Cu2": 0.08, "Au1": -0.58, "Au2": -0.73, "Au3": -0.62}, "mean_basin_volumes_Å3": {"Ca": 13.7, "Cu": 14.8, "Au": 21.9}}, "structure": {"cell": {"a": 4.351, "b": 5.177, "c": 9.354}, "sites": [["Ca", "1a", 0, 0, 0], ["Ca", "1g", 0, 0.5, 0.5], ["Cu", "1d", 0.5, 0, 0.5], ["Cu", "4v", 0.5, 0.2489, 0.2598], ["Au", "1f", 0.5, 0.5, 0], ["Au", "2q", 0, 0, 0.3352], ["Au", "2r", 0, 0.5, 0.1834]], "relaxed_in": "r²SCAN", "starting_structure": "a calculated one from the Alexandria database"}, "ground_state": {"method": "r²SCAN", "program": "our DFT code", "energy_above_hull_meV_per_atom": 28, "magnetic_order": "none"}, "run_times": {"this_property": ["Our DFT code, r²SCAN single point with Bader charges (12 atoms, 432 k-points): 29 s on 16 vCPUs (Intel Xeon)."]}}